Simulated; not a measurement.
{"formula": "Na5Li3Cl8", "space_group": "R-3m", "property": "orbital make-up of the electronic states", "method": {"name": "r²SCAN, with Löwdin's projections of the states", "program": "our DFT code", "known_error": "In our tests on 61 crystals, our DFT code and VASP agreed within 0.05 eV on a centre and 1 point on a share nine times in ten, but another choice of orbitals often changes a share by 10 to 60% of itself, and typically moves a centre by 0.1 eV, or by 0.3 for an early metal's d and 0.7 for a metal's p."}, "notes": ["Our DFT code projects the states on free atoms' orbitals, made orthogonal by Löwdin's method, and our own script averages over energy, so counts and shares are approximate.", "A shell's centre is the mean energy of the middle 80% of its filled states, over all its element's atoms, and its marks are the means around their 10% and 90% points. Its count includes its share of the bonds, so a formally empty shell has one too.", "Energies are from the valence-band top, and states are counted down to −17 eV. A shell may have gaps between its marks, so its centre is a mean and needn't be a level. Weight in a distant band can pull a mark far out, and the centre too.", "The shares of the highest filled and the lowest empty state are means over any states that are degenerate with them. Those within 0.3 eV can differ, since a flatter band nearby can outweigh that state.", "The remaining notes are on the crystal's structure and ground state.", "The gap of a halide in r²SCAN is typically 25 to 35% too narrow, by our tests."], "caution": "Some of these results are doubtful; see the notes after them.", "values": {"filled_shells": {"Cl 3p": {"electrons_per_atom": 5.8, "centre_eV": -0.94, "lower_mark_eV": -1.9, "upper_mark_eV": -0.2}}, "shares_within_0.3_eV_of_the_valence_band_top_percent": {"Cl 3p": 99, "the rest": 1}, "shares_within_0.3_eV_of_the_conduction_band_bottom_percent": {"Cl 3p": 3, "the rest": 97}, "shares_of_the_highest_filled_state_percent": {"Cl 3p": 100}, "shares_of_the_lowest_empty_state_percent": {"the rest": 100}}, "structure": {"cell": {"a": 7.674, "c": 18.889}, "sites": [["Na", "3a", 0, 0, 0], ["Na", "3b", 0, 0, 0.5], ["Na", "9d", 0.5, 0, 0.5], ["Li", "9e", 0.5, 0, 0], ["Cl", "6c", 0, 0, 0.2562], ["Cl", "18h", 0.1621, 0.8379, 0.5879]], "relaxed_in": "r²SCAN", "starting_structure": "a calculated one from the Alexandria database"}, "ground_state": {"method": "r²SCAN", "program": "our DFT code", "energy_above_hull_meV_per_atom": 17, "magnetic_order": "none"}, "notes_on_the_results": {"notes": ["The rest of the states lies in shells that aren't named, such as most elements' outer s, or in no orbital, as between the atoms. At the conduction-band bottom it is so large that the named shells are a poor description. Most metals' empty p shells aren't projected on, so their neighbours' counts and shares take in part of that weight."]}, "run_times": {"this_property": ["Our DFT code, r²SCAN single point with density of states (16 atoms, 4×4×4 k-mesh, 9×9×9 k-mesh for the density of states): 13 s on 16 vCPUs (Intel Xeon)."]}}